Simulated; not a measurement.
{"formula": "SrIn2Se2S2", "space_group": "Cccm", "property": "dielectric response", "method": {"name": "r²SCAN perturbation theory for the field, and r²SCAN+rVV10 finite displacements for the vibrations, at 0 K", "program": "dft", "known_error": "In our tests against measurements, in r²SCAN, electronic permittivities of main-group and closed-shell compounds were typically 4% too high (65 crystals), and static ones under 20 were 4% off (85, mostly measured at room temperature)."}, "notes": ["The indices and the reflectance, at normal incidence, hold well below the gap and above the vibrations, and the polarisability is by Clausius and Mossotti's relation. A single permittivity is a mean over directions, and the single index and the reflectance follow from the mean electronic permittivity. The principal indices are listed lowest first, and the birefringence is their spread.", "Tensors have x along a and y in the plane of a and b, and a Born tensor is that of the atom at its site's listed position, with a row for each direction of the field.", "The listed frequencies are harmonic, at Γ and transverse, with each degenerate set given once. Stability away from Γ wasn't calculated.", "The remaining notes are on the crystal's structure and ground state.", "The gap in r²SCAN+rVV10 is typically 20 to 30% too narrow, by our tests."], "values": {"static_permittivity": 10.2, "electronic_permittivity": 5.66, "ionic_permittivity": 4.52, "refractive_index": 2.38, "principal_refractive_indices": [2.216, 2.32, 2.587], "birefringence": 0.371, "reflectance_below_the_gap": 0.167, "electronic_polarisability_Å3_per_formula_unit": 27.8, "static_permittivity_tensor": [[11.5, 0, 0], [0, 9.12, 0], [0, 0, 9.93]], "electronic_permittivity_tensor": [[6.7, 0, 0], [0, 4.91, 0], [0, 0, 5.38]], "born_charges_e": [{"site": "Sr", "mean": 2.58, "tensor": [[2.05, 0, 0], [0, 2.86, 0], [0, 0, 2.84]]}, {"site": "In", "mean": 2.84, "tensor": [[3.71, 0.12, 0], [-0.06, 2.28, 0], [0, 0, 2.55]]}, {"site": "Se", "mean": -1.93, "tensor": [[-2.19, -0.21, 0], [-0.31, -1.48, 0], [0, 0, -2.13]]}, {"site": "S", "mean": -2.2, "tensor": [[-2.54, 0, 0], [-0.15, -2.23, 0], [0, 0, -1.84]]}], "infrared_active_frequencies_cm-1": [52, 52, 71, 93, 94, 128, 137, 174, 176, 185, 208, 234, 235, 305, 306], "permittivity_that_each_adds": [0.01, 0.15, 0.13, 0.17, 0.01, 0.13, 0.78, 0.66, 1.16, 0.1, 0.18, 0.42, 0.15, 0.26, 0.22], "other_optical_frequencies_cm-1": [48, 51, 59, 66, 75, 76, 79, 117, 119, 132, 139, 141, 158, 160, 174, 177, 188, 221, 225, 241, 250, 251, 345, 349], "highest_polar_longitudinal_frequency_cm-1": 332}, "structure": {"cell": {"a": 6.661, "b": 10.644, "c": 10.784}, "sites": [["Sr", "4a", 0, 0, 0.25], ["In", "8l", 0.0028, 0.2769, 0], ["Se", "8k", 0.25, 0.25, 0.318], ["S", "8l", 0.2146, 0.0763, 0]], "relaxed_in": "r²SCAN+rVV10", "starting_structure": "a calculated one, made by putting other elements into a structure from the Materials Project or the Crystallography Open Database and relaxing it with the learned potential PET-OMat"}, "ground_state": {"method": "r²SCAN+rVV10", "program": "dft", "energy_above_hull_meV_per_atom": 13, "magnetic_order": "none"}, "notes_on_the_results": {"notes": ["Of the 4.52 that the ions add to the mean permittivity, 1.16 comes from the vibration at 176 cm⁻¹ (kinetic energy 76% S, 12% Sr and 11% In), 0.78 from that at 137 cm⁻¹ (47% Se and 46% Sr) and 0.66 from that at 174 cm⁻¹ (65% Se and 30% In). The lowest vibration that adds 0.1 or more is at 52 cm⁻¹ (60% In, 27% Se and 12% S), and adds 0.15. The polar vibrations' mean frequency, weighted by what each adds and taken over inverse squares, is 139 cm⁻¹.", "The lowest optical vibration's kinetic energy is 55% In and 45% Se, and the highest one's 85% S and 13% In.", "The structure's symmetry forbids piezoelectricity."]}, "run_times": {"this_property": ["r²SCAN+rVV10 finite-difference Γ-point phonons with their ground state (14 atoms, 48 k-points): 85 s on 16 vCPUs (AMD EPYC).", "r²SCAN DFPT permittivity and Born charges with their ground state (14 atoms, 48 k-points, further k-points of its own for the field's response): 24 s on 16 vCPUs (AMD EPYC).", "Together these used 29 vCPU-minutes."]}}